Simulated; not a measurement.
{"step": "Ti(N(CH3)2)3(NH2)(Cp)* + H* → Ti(N(CH3)2)2(NH2)(Cp)* + HN(CH3)2*", "abbreviations": {"Cp": "cyclopentadienyl, C5H5"}, "face": "TiN(100)", "about": "Part of a network of reactions for the thermal atomic layer deposition of TiN on itself. The slab was cut from the crystal at rev-vdW-DF2's lattice (a = 4.230 Å), and is 6.4 Å thick, with its lowest 50% of atoms held and N and Ti outermost. In rev-vdW-DF2 it had the lowest surface energy of 6 endings with the film's own formula, of 6 low-index faces that aren't polar, each in its smallest cell. In rev-vdW-DF2's tests of this slab with Cl, CO and an adatom, a finer k-mesh than the energies' moved an energy of adsorption by up to 0.03 eV (1.4%), a wider cell (where the site was the same) by 0.010 eV (0.5%), and more held layers by 0.12 eV (6.2%), where the percentages are of those energies' mean size. Its low work function can bring the program's warning of density in the vacuum, but 7.5 Å more vacuum moved the energies of NH₃, NH₂ and Br by under 0.001 eV (0.1% of their binding). Vibrations are taken on a rigid slab, so by the reduced mass the stretch of a bond to one of its N, other than H's, can be a quarter or more too low.", "method": "Plane-wave PAW DFT in our DFT code. rev-vdW-DF2 made the structures and vibrations, from starts that learned potentials proposed, and r²SCAN+rVV10, optB88-vdW and RPBE are single points on those structures. optB88-vdW is close kin to rev-vdW-DF2, so their agreement shows little, and RPBE has no dispersion, so it binds large fragments too weakly. A star marks what is adsorbed. Each fragment is alone in its cell on a clean face, where a film that grows is crowded and rough. Energies are electronic, with no zero-point energy unless they say so. The slab is Ti60N60, with its lowest 60 atoms held, in a cell of 1.34 nm² by 27.5 Å, with a dipole correction. Its k-mesh is 2×2 shifted for structures and 2×2 shifted for energies, which are extrapolated from a Gaussian smearing of 0.2 eV. Each energy had a search for lower electronic states. rev-vdW-DF2's also tested for a magnet, and the other methods have spin only where it found one. Wavenumbers are with the slab held still, so by the reduced mass the stretch of a bond to one of its atoms is too low, by up to about half where that atom is much the lighter. Reactants and products are each at their lowest found, and apart, from runs that aren't among those timed here. Atoms count as bonded within 1.22 times the sum of their covalent radii plus 0.1 Å, and hollows of different stacking aren't told apart.", "search": "The learned potential PET-MAD began 18 scans and 40 guesses with the bonds half made, and refined the lowest. Another learned potential climbed from 32 copies of the lowest tops. DFT tried 2 of the lowest paths, and a lower one may exist. Moves between sites and conformers are taken to be faster than the step. One calculator jumped between all these structures, which is the likely cause of any warning on its trajectory's energy.", "known_errors": ["Against 15 barriers of small molecules on Ru, Rh, Ir and NiAl, derived from measurements (three are those of functionals that match molecular beams, one of them RPBE), the mean absolute error was 0.41 eV (46% of the mean size) in rev-vdW-DF2, 0.50 (55%) in r²SCAN+rVV10, 0.35 (39%) in optB88-vdW and 0.16 (18%) in RPBE. On average rev-vdW-DF2 put the 7 from the gas 0.56 eV (77%) too low, the 5 splittings on the surface 0.29 eV (31%) too low and the 3 recombinations 0.28 eV (22%) too high. In rev-vdW-DF2, 29 differences between them of over 0.2 eV (0.87 on average) were 58% off, and 86% had the right sign. So rev-vdW-DF2 missed our pass mark (0.2 eV and 25%, with differences under 50% off and 85% right in sign). RPBE met it. Trends between faces are barely tested. No measured case had a halogen, a precursor or a large ligand, or was on Mo or a silicide.", "In all 26 whole reactions that were checked against tabulated enthalpies (of metal halides, carbonyls and RuO₄), all four methods put the way from the gaseous precursor to the film too far uphill, by a mean 1.6 to 1.9 eV a molecule (47% to 57% of the mean size). Their spread doesn't show this error, and how it's shared among the steps is unknown.", "A random 162 steps were searched again on PET-MAD alone, about three times as hard and from another seed. In rev-vdW-DF2 its top was over 0.1 eV lower (about 14% of a typical barrier) in 24, and that much higher in 11. Only 10 of the lower ones were converged saddles that lead to the products, and those were at most 0.5 eV lower.", "As a test of the program alone, VASP made r²SCAN+rVV10 single points on the same structures for 1099 steps of smaller fragments without spin. Its barriers differed from our DFT code's by a mean 0.004 eV (0.6% of their mean size), and by at most 0.03."], "outcome": "The top is a saddle that was converged on DFT's forces, with a negative curvature along its mode. DFT relaxations from its two sides gave the structures before and after it. Those could stop at 0.05 eV/Å, so either may be a shelf and no true minimum. It's the highest point of a path of several stages, not all of which DFT followed.", "top_above_the_reactants_eV": {"rev-vdW-DF2": 0.85, "r²SCAN+rVV10": 1.1, "optB88-vdW": 0.99, "RPBE": 0.75, "range": "0.35 eV, 38% of their mean size (0.25 eV without RPBE)"}, "reaction_energy_eV": {"rev-vdW-DF2": -1.88, "r²SCAN+rVV10": -1.77, "optB88-vdW": -1.78, "RPBE": -1.67, "range": "0.21 eV, 12% of their mean size (0.11 eV without RPBE)", "signs": "agree"}, "rates": {"about": "By transition-state theory, at kT/h over the highest in free energy of the top and the two sides, with no tunnelling, diffusion or count of equivalent paths. Where two fragments meet, a constant is per site, and is to be multiplied by both coverages. The adsorbate's atoms vibrate harmonically on a rigid slab, with imaginary modes and those under 50 cm⁻¹ raised to that, which understates the entropy of what is loosely bound.", "°C": [200, 300, 400], "forward": {"rev-vdW-DF2_zero_point_change_to_the_top_eV": 0.01, "rev-vdW-DF2_prefactor_over_the_top_at_300_°C_per_s": "1.1e+13", "log10_rate_constant_per_s": {"rev-vdW-DF2": [3.9, 5.5, 6.6], "r²SCAN+rVV10": [1.2, 3.3, 4.8], "optB88-vdW": [2.4, 4.3, 5.6], "RPBE": [5.0, 6.4, 7.4], "range": [3.8, 3.1, 2.6], "range_without_RPBE": [2.7, 2.2, 1.8]}}, "backward": {"rev-vdW-DF2_zero_point_change_to_the_top_eV": -0.11, "rev-vdW-DF2_prefactor_over_the_top_at_300_°C_per_s": "1.7e+12", "log10_rate_constant_per_s": {"rev-vdW-DF2": [-15.7, -10.8, -7.4], "r²SCAN+rVV10": [-17.2, -12.1, -8.5], "optB88-vdW": [-16.1, -11.2, -7.7], "RPBE": [-12.4, -8.1, -5.1], "range": [4.8, 4.0, 3.4], "range_without_RPBE": [1.5, 1.3, 1.1]}}}, "in_rev-vdW-DF2": {"apart": {"Ti(N(CH3)2)3(NH2)(Cp)*": "N to 1 Ti (×3); H to 1 Ti", "H*": "H to 1 Ti", "Ti(N(CH3)2)2(NH2)(Cp)*": "Ti to 1 N and 4 Ti; N to 1 Ti (×3)", "HN(CH3)2*": "N to 1 Ti"}, "along_the_path": {"before": {"eV_against_the_top_on_the_structures_mesh": -0.29, "parting_Ti1–N24_Å": 2.3, "forming_N24–H42_Å": 2.28, "bonded": "N to 1 Ti (×3); H to 1 Ti; H to 1 N"}, "top": {"eV_against_the_top_on_the_structures_mesh": 0.0, "parting_Ti1–N24_Å": 2.27, "forming_N24–H42_Å": 1.5, "bonded": "N to 1 Ti (×2); H to 1 N"}, "after": {"eV_against_the_top_on_the_structures_mesh": -0.92, "parting_Ti1–N24_Å": 2.78, "forming_N24–H42_Å": 1.03, "bonded": "N to 1 Ti"}}, "at_the_top": {"bonds_to_the_slab_Å": {"N6–Ti(s)": [2.47], "N39–Ti(s)": [2.18], "H42–N(s)": [1.23]}, "own_bonds_Å": {"Ti1–N6": 2.42, "C2–N6": 1.48, "N6–C7": 1.47, "Ti1–N15": 1.99, "C11–N15": 1.46, "N15–C16": 1.44, "Ti1–N24": 2.27, "C20–N24": 1.46, "N24–C25": 1.47, "Ti1–C29": 2.39, "Ti1–C31": 2.42, "C29–C31": 1.42, "Ti1–C33": 2.45, "C31–C33": 1.41, "Ti1–C35": 2.43, "C33–C35": 1.42, "Ti1–C37": 2.42, "C29–C37": 1.42, "C35–C37": 1.41, "Ti1–N39": 2.07}, "bader_charge_e": -0.36, "bader_charges_e": {"Ti1": 1.89, "C2": 0.31, "N6": -1.08, "C7": 0.3, "C11": 0.34, "N15": -1.08, "C16": 0.3, "C20": 0.32, "N24": -1.05, "C25": 0.31, "C29": -0.15, "C31": -0.13, "C33": -0.12, "C35": -0.13, "C37": -0.12, "N39": -1.18}, "work_function_eV": {"clean": 3.18, "with_it": 2.89}, "d_band_centre_of_the_bonded_atoms_when_clean_eV": 0.79, "moment_of_the_cell_μB": 0.18, "largest_move_of_a_slab_atom_Å": 0.2, "wavenumbers_cm-1": "970i 46 48 59 86 94 107 123 132 143 158 164 183 196 203 205 208 226 233 241 248 260 271 283 292 310 315 317 337 347 354 364 390 407 452 459 487 514 516 536 550 591 597 747 758 792 804 812 834 837 880 890 900 901 950 1006 1013 1017 1022 1028 1049 1051 1061 1063 1070 1076 1095 1098 1106 1109 1137 1141 1174 1177 1202 1221 1254 1322 1346 1364 1374 1377 1383 1393 1399 1406 1411 1415 1418 1424 1426 1434 1437 1441 1443 1444 1449 1458 1467 1507 1532 2800 2807 2815 2823 2846 2847 2855 2863 2876 2881 2884 2888 2924 2956 2987 2988 3051 3083 3127 3135 3153 3166 3171 3359 3428", "structure_Å": "Ti1 0.00 0.00 3.49; C2 2.93 1.46 3.02; H3 2.97 1.68 4.11; H4 3.40 0.48 2.87; H5 3.59 2.22 2.53; N6 1.57 1.54 2.47; C7 1.20 2.94 2.70; H8 1.27 3.25 3.76; H9 1.91 3.62 2.16; H10 0.19 3.19 2.35; C11 1.56 -2.44 4.60; H12 0.73 -2.45 5.32; H13 2.51 -2.29 5.15; H14 1.61 -3.45 4.14; N15 1.39 -1.42 3.57; C16 2.42 -1.65 2.59; H17 2.43 -0.82 1.86; H18 3.44 -1.67 3.05; H19 2.30 -2.63 2.09; C20 -2.94 -1.42 3.23; H21 -3.08 -1.65 4.31; H22 -3.57 -2.13 2.67; H23 -3.35 -0.42 3.04; N24 -1.54 -1.53 2.81; C25 -1.16 -2.93 3.03; H26 -1.14 -3.20 4.11; H27 -0.17 -3.14 2.62; H28 -1.89 -3.62 2.55; C29 -0.86 -0.42 5.68; H30 -1.23 -1.42 5.91; C31 -1.64 0.65 5.15; H32 -2.70 0.61 4.90; C33 -0.80 1.77 4.99; H34 -1.10 2.73 4.57; C35 0.50 1.40 5.41; H36 1.38 2.04 5.41; C37 0.45 0.06 5.86; H38 1.30 -0.49 6.25; N39 -1.19 1.00 2.11; H40 -1.02 2.00 2.16; H41 -2.18 0.90 2.38; H42 -1.86 -1.35 1.36; Ti(s) 1.72 1.30 0.02; Ti(s) -1.14 0.63 -0.03; N(s) -2.25 -1.25 0.20"}}, "notes": ["Whatever has over nine atoms other than H is in a wider cell than the rest. Each energy is taken against its own cell's clean slab."], "run_times": ["a search for a fragment's poses with the learned potential PET-MAD (161 atoms): 3,005 s on 16 vCPUs (Intel Xeon).", "a search for a step's saddles with the learned potential PET-MAD (162 atoms): 6,491 s on 16 vCPUs (Intel Xeon).", "rev-vdW-DF2 search for a saddle and its ends in our DFT code, with the learned potential PET-MAD choosing the steps, 2 runs (162 atoms): 1,421 to 2,043 s each on 16 vCPUs (Intel Xeon).", "rev-vdW-DF2 relaxation of a slab in our DFT code (120 atoms): 53 s on 16 vCPUs (AMD EPYC).", "rev-vdW-DF2 single point on a slab in our DFT code, with a search for lower electronic states, 3 runs (120 to 162 atoms): 42 to 694 s each on 16 vCPUs (AMD EPYC).", "r²SCAN+rVV10 single point on a slab in our DFT code, with a search for lower electronic states, 2 runs (120 to 162 atoms): 413 to 621 s each on 16 vCPUs (AMD EPYC, Intel Xeon).", "optB88-vdW single point on a slab in our DFT code, with a search for lower electronic states, 2 runs (120 to 162 atoms): 58 to 437 s each on 16 vCPUs (AMD EPYC).", "RPBE single point on a slab in our DFT code, with a search for lower electronic states, 2 runs (120 to 162 atoms): 42 to 661 s each on 16 vCPUs (AMD EPYC, Intel Xeon).", "searches for saddles and their ends with a learned potential, and not DFT (162 atoms): 33 s on one shared H100.", "rev-vdW-DF2 force constants of an adsorbate by finite differences in our DFT code, 7 runs (162 atoms): 1,297 to 4,956 s each on 16 vCPUs (AMD EPYC, Intel Xeon)."]}